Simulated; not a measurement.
{"formula": "SrSiH", "space_group": "R-3m", "property": "plasma frequency and Fermi velocity", "method": {"name": "r²SCAN", "program": "The DFT code and BoltzTraP2 26.3.1", "known_error": "In our tests on 28 metals, its plasma frequencies missed the measured ones by 13% in the median and were mostly too high, most of all in the magnets Fe and FeSn, at 1.7 and 2.6 times the measured."}, "notes": ["BoltzTraP2 interpolated the bands from 564 irreducible k-points. The sums over the Fermi surface are at 300 K, without spin–orbit coupling. The plasma frequency is Drude's, unscreened. All electrons are taken to have one mean free path λ, which isn't calculated. Correlations that make electrons heavier are left out."], "values": {"plasma_frequency_eV": 2.05, "rms_fermi_velocity_1e5_m_per_s": 4.38, "resistivity_times_mean_free_path_1e-16_ohm_m2": 53.2, "lowest_plasma_frequency_eV": 0.74, "highest_plasma_frequency_eV": 2.45, "resistivity_times_mean_free_path_along_best_axis_1e-16_ohm_m2": 37.3, "resistivity_times_mean_free_path_along_worst_axis_1e-16_ohm_m2": 352}, "structure": {"cell": {"a": 4.021, "c": 25.579}, "sites": [["Sr", "6c", 0, 0, 0.0999], ["Si", "6c", 0, 0, 0.3485], ["H", "6c", 0, 0, 0.1983]], "relaxed_in": "r²SCAN", "starting_structure": "a calculated one from the Alexandria database"}, "ground_state": {"method": "r²SCAN", "program": "dft", "energy_above_hull_meV_per_atom": 32, "magnetic_order": "none"}, "notes_on_the_results": {"notes": ["The plasma frequency is 2.45 eV in the ab plane and 0.74 along c, with a root mean square of 2.05. On their own k-mesh, these sums have 0.17 states per eV and atom at the Fermi level.", "The resistivity times λ is 37.3 × 10⁻¹⁶ Ω m² in the ab plane and 352 along c, with a harmonic mean of 53.2."]}, "run_times": {"this_property": ["r²SCAN single point with band energies, 2 runs (6 atoms, 400 k-points): 6 s (bands at 80 k-points) and 8 s (bands at 213 k-points) on 4 vCPUs (Intel Xeon).", "r²SCAN single point with band energies, 3 runs (6 atoms, 400 k-points): from 7 s (bands at 564 k-points) to 14 s (bands at 320 k-points) on 16 vCPUs (Intel Xeon), summing to 33 s.", "BoltzTraP2, band interpolation and Boltzmann transport, 3 runs (6 atoms): from 3 s (2 bands, 80 irreducible k-points) to 3 s (3 bands, 564 irreducible k-points) on 4 vCPUs (AMD EPYC), summing to 9 s.", "Together these used 10 vCPU-minutes."]}}